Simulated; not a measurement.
{"formula": "SiO2", "space_group": "R-3", "property": "large polarons", "method": {"name": "r²SCAN, by Fröhlich's model and Feynman's solution of it, from the band masses, the Born charges and the vibrations at Γ", "program": "dft", "known_error": "In our tests on six simple semiconductors and halides, the electrons' coupling lay within 20% of the value that follows from measurements in five (listed by Devreese, arXiv:cond-mat/0004497) and was half of it in CuCl (whose measured phonon we took from memory), and holes, edges of d or f bands and compounds of Pb, Bi or Po weren't tested."}, "notes": ["Masses are in electron masses, at the polar phonons' energy from each band edge, and α is the Fröhlich coupling. The model leaves out short-range forces, which can trap a carrier whatever its α.", "Here k is in the reciprocal vectors of the cell that is given.", "The remaining notes are on the crystal's structure and ground state.", "The gap in r²SCAN is typically 20 to 30% too narrow, by our tests."], "caution": "Some of these results are doubtful; see the notes after them.", "structure": {"cell": {"a": 12.51, "c": 7.118}, "sites": [["Si", "18f", 0.0186, 0.2512, 0.036], ["O", "18f", 0.022, 0.7268, 0.7597], ["O", "18f", 0.0946, 0.8673, 0.0637]], "relaxed_in": "r²SCAN", "starting_structure": "a calculated one from the Materials Project"}, "values": {"electron_frohlich_coupling": 1.96, "electron_polaron_binding_meV": 204, "electron_polaron_mass_m_e": 0.89, "hole_frohlich_coupling": 7.19, "hole_polaron_binding_meV": null, "hole_polaron_mass_m_e": null, "mean_longitudinal_polar_phonon_meV": 102}, "ground_state": {"method": "r²SCAN", "program": "dft", "energy_above_hull_meV_per_atom": 16, "magnetic_order": "none"}, "notes_on_the_results": {"notes": ["ε∞ is 1.93 and ε₀ is 3.25, and 1/ε∞ − 1/ε₀, as a mean over directions, is 0.210. The longitudinal polar modes that screen most lie between 61 and 153 meV.", "Electrons, at Γ: the conductivity mass is 0.61, and α uses ⟨√m⟩² = 0.61. Summed over the polar modes, α is 1.96, and with a mean phonon of 102 meV the length √(ħ/2mω) is 7.8 Å. The polaron is bound by 204 meV, and its mass is 0.89.", "Holes, at the zone-boundary point k = (0, 1, 0.5): the conductivity mass is 6.3, and α uses ⟨√m⟩² = 8.4. Summed over the polar modes, α is 7.19, and with a mean phonon of 102 meV the length √(ħ/2mω) is 2.1 Å. The polaron is bound by 854 meV, and its mass is 450. With the band's anisotropy, the coupling is taken to add to the polaron's mass as α = 9.23 would in a round band. By direction and band, the masses run from about 3.7 to 19 or more, so one mass stands for them only roughly. The polaron's binding and mass count as no value, since so strongly coupled a carrier may well trap itself and hop, which a large polaron's model doesn't describe.", "The remaining notes are on the crystal's structure and ground state.", "The crystal lies 16 meV per atom above another structure of this formula, a measured one (COD 9005017) in space group P3_221."]}, "run_times": {"this_property": ["r²SCAN DFPT Γ-point phonons, permittivity and Born charges with their ground state (18 atoms, 28 k-points, further k-points of its own for the field's response): 46 s on 16 vCPUs (AMD EPYC).", "r²SCAN single point with band energies, 2 runs (18 atoms, 28 k-points, bands at 77 k-points): 10 to 12 s each on 16 vCPUs (Intel Xeon).", "Together these used 18 vCPU-minutes."]}}